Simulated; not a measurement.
{"step": "HiPr-amd* → iPr-amd* + H*", "abbreviations": {"HiPr-amd": "N,N'-diisopropylacetamidine, C8H18N2", "iPr-amd": "N,N'-diisopropylacetamidinate, C8H17N2"}, "face": "CoSi₂(111)", "about": "Part of a network of reactions for the thermal atomic layer deposition of CoSi2 on itself. The slab was cut from the crystal at rev-vdW-DF2's lattice (a = 5.349 Å), and is 10.7 Å thick, with its lowest 50% of atoms held and Si outermost. In rev-vdW-DF2 it had the lowest surface energy of 18 endings of 9 low-index faces that aren't polar, each in its smallest cell, at chemical potentials midway between those of the film's equilibria with its two neighbouring solids. In rev-vdW-DF2's tests of this slab with Cl, CO and an adatom, a finer k-mesh than the energies' moved an energy of adsorption by up to 0.02 eV (1.6%), a wider cell (where the site was the same) by 0.01 eV (1.2%), and more held layers by 0.09 eV (7.5%), where the percentages are of those energies' mean size.", "method": "Plane-wave PAW DFT in our DFT code. rev-vdW-DF2 made the structures and vibrations, from starts that learned potentials proposed, and r²SCAN+rVV10, optB88-vdW and RPBE are single points on those structures. optB88-vdW is close kin to rev-vdW-DF2, so their agreement shows little, and RPBE has no dispersion, so it binds large fragments too weakly. A star marks what is adsorbed. Each fragment is alone in its cell on a clean face, where a film that grows is crowded and rough. Energies are electronic, with no zero-point energy unless they say so. The slab is Co48Si96, with its lowest 72 atoms held, in a cell of 1.49 nm² by 30 Å, with a dipole correction. Its k-mesh is 2×2 shifted for structures and 3×3 shifted for energies, which are extrapolated from a Gaussian smearing of 0.2 eV. Each energy had a search for lower electronic states. rev-vdW-DF2's also tested for a magnet, and the other methods have spin only where it found one. Wavenumbers are with the slab held still, so by the reduced mass the stretch of a bond to one of its atoms is too low, by up to about half where that atom is much the lighter. Reactants and products are each at their lowest found, and apart, from runs that aren't among those timed here. Free molecules and solids were relaxed in rev-vdW-DF2 too, in cells and meshes of their own, and each method has one cutoff for them and the slab. Atoms count as bonded within 1.22 times the sum of their covalent radii plus 0.1 Å, and hollows of different stacking aren't told apart.", "search": "The learned potential PET-MAD began 18 scans and 40 guesses with the bonds half made, and refined the lowest, which it also tried at 24 other places. Another learned potential climbed from 32 copies of the lowest tops. DFT tried 4 of the lowest paths, and a lower one may exist. Moves between sites and conformers are taken to be faster than the step. One calculator jumped between all these structures, which is the likely cause of any warning on its trajectory's energy.", "known_errors": ["Against 15 barriers of small molecules on Ru, Rh, Ir and NiAl, derived from measurements (three are those of functionals that match molecular beams, one of them RPBE), the mean absolute error was 0.41 eV (46% of the mean size) in rev-vdW-DF2, 0.50 (55%) in r²SCAN+rVV10, 0.35 (39%) in optB88-vdW and 0.16 (18%) in RPBE. On average rev-vdW-DF2 put the 7 from the gas 0.56 eV (77%) too low, the 5 splittings on the surface 0.29 eV (31%) too low and the 3 recombinations 0.28 eV (22%) too high. In rev-vdW-DF2, 29 differences between them of over 0.2 eV (0.87 on average) were 58% off, and 86% had the right sign. So rev-vdW-DF2 missed our pass mark (0.2 eV and 25%, with differences under 50% off and 85% right in sign). RPBE met it. Trends between faces are barely tested. No measured case had a halogen, a precursor or a large ligand, or was on Mo or a silicide.", "A random 162 steps were searched again on PET-MAD alone, about three times as hard and from another seed. In rev-vdW-DF2 its top was over 0.1 eV lower (about 14% of a typical barrier) in 24, and that much higher in 11. Only 10 of the lower ones were converged saddles that lead to the products, and those were at most 0.5 eV lower.", "As a test of the program alone, VASP made r²SCAN+rVV10 single points on the same structures for 1099 steps of smaller fragments without spin. Its barriers differed from our DFT code's by a mean 0.004 eV (0.6% of their mean size), and by at most 0.03."], "outcome": "The top is a saddle that was converged on DFT's forces, with a negative curvature along its mode. DFT relaxations from its two sides gave the structures before and after it. Those could stop at 0.05 eV/Å, so either may be a shelf and no true minimum.", "top_above_the_reactants_eV": {"rev-vdW-DF2": 0.88, "r²SCAN+rVV10": 0.91, "optB88-vdW": 0.9, "RPBE": 1.02, "range": "0.14 eV, 15% of their mean size (0.03 eV without RPBE)"}, "top_above_the_free_molecule_eV": {"rev-vdW-DF2": -0.68, "r²SCAN+rVV10": -0.85, "optB88-vdW": -0.77, "RPBE": 0.95, "range": "1.80 eV, 222% of their mean size (0.17 eV without RPBE)", "signs": "differ, but only by RPBE's"}, "reaction_energy_eV": {"rev-vdW-DF2": -0.23, "r²SCAN+rVV10": -0.52, "optB88-vdW": -0.15, "RPBE": 0.31, "range": "0.83 eV, 274% of their mean size (0.37 eV without RPBE)", "signs": "differ, but only by RPBE's"}, "rates": {"about": "By transition-state theory, at kT/h over the highest in free energy of the top and the two sides, with no tunnelling, diffusion or count of equivalent paths. Where two fragments meet, a constant is per site, and is to be multiplied by both coverages. The adsorbate's atoms vibrate harmonically on a rigid slab, with imaginary modes and those under 50 cm⁻¹ raised to that, which understates the entropy of what is loosely bound.", "°C": [200, 300, 400], "forward": {"rev-vdW-DF2_zero_point_change_to_the_top_eV": -0.24, "rev-vdW-DF2_prefactor_over_the_top_at_300_°C_per_s": "4.0e+12", "log10_rate_constant_per_s": {"rev-vdW-DF2": [5.6, 6.9, 7.8], "r²SCAN+rVV10": [5.4, 6.7, 7.7], "optB88-vdW": [5.5, 6.8, 7.7], "RPBE": [4.2, 5.7, 6.8], "range": [1.4, 1.2, 1.0], "range_without_RPBE": [0.2, 0.2, 0.1]}}, "backward": {"rev-vdW-DF2_zero_point_change_to_the_top_eV": -0.1, "rev-vdW-DF2_prefactor_over_the_top_at_300_°C_per_s": "1.0e+14", "log10_rate_constant_per_s": {"rev-vdW-DF2": [3.1, 5.1, 6.5], "r²SCAN+rVV10": [-0.2, 2.4, 4.2], "optB88-vdW": [3.8, 5.7, 7.0], "RPBE": [7.4, 8.7, 9.5], "range": [7.6, 6.3, 5.3], "range_without_RPBE": [4.0, 3.3, 2.8]}}, "from_the_gas": {"about": "Of an ideal gas that is trapped at every collision, and then either leaves or takes this step, on 15 sites a nm².", "collisions_per_site_and_s_at_10_Pa": [6800.0, 6200.0, 5700.0], "log10_chance_per_collision": {"rev-vdW-DF2": [0.0, -0.1, -0.4], "r²SCAN+rVV10": [0.0, 0.0, 0.0], "optB88-vdW": [0.0, 0.0, -0.1], "RPBE": [-15.2, -13.6, -12.4], "range": [15.2, 13.6, 12.4], "range_without_RPBE": [0.0, 0.1, 0.4]}}}, "in_rev-vdW-DF2": {"apart": {"HiPr-amd*": "N to 1 Si", "iPr-amd*": "N to 1 Si; N to 1 Co and 1 Si", "H*": "H to 1 Co and 1 Si"}, "along_the_path": {"before": {"eV_against_the_top_on_the_structures_mesh": -0.87, "parting_N17–H18_Å": 1.04, "bonded": "N to 1 Si"}, "top": {"eV_against_the_top_on_the_structures_mesh": 0.0, "parting_N17–H18_Å": 1.59, "bonded": "N to 1 Si; H to 1 Co"}, "after": {"eV_against_the_top_on_the_structures_mesh": -0.09, "parting_N17–H18_Å": 2.15, "bonded": "N to 1 Si; H to 1 Co and 1 Si"}}, "at_the_top": {"bonds_to_the_slab_Å": {"N6–Si(s)": [1.81], "H18–Co(s)": [1.72]}, "own_bonds_Å": {"C1–C5": 1.51, "C5–N6": 1.39, "N6–C7": 1.49, "C7–C9": 1.53, "C7–C13": 1.53, "C5–N17": 1.3, "N17–C19": 1.46, "C19–C21": 1.53, "C19–C25": 1.53}, "bader_charge_e": -0.62, "bader_charges_e": {"C1": 0.02, "C5": 1.03, "N6": -1.39, "C7": 0.32, "C9": 0.01, "C13": 0.02, "N17": -1.1, "C19": 0.36, "C21": 0.02, "C25": 0.02}, "work_function_eV": {"clean": 5.15, "with_it": 4.19}, "d_band_centre_of_the_bonded_atoms_when_clean_eV": -1.25, "largest_move_of_a_slab_atom_Å": 0.21, "wavenumbers_cm-1": "780i 41 48 61 67 96 113 136 139 164 171 193 224 224 249 251 277 302 334 376 401 428 467 481 515 567 645 681 759 797 811 869 895 897 915 925 929 982 1010 1038 1097 1110 1115 1132 1150 1163 1254 1279 1296 1325 1342 1344 1355 1363 1364 1390 1418 1423 1426 1428 1432 1439 1440 1445 1451 1462 1564 2908 2910 2929 2932 2937 2940 2976 2994 3000 3001 3005 3005 3009 3019 3027 3041 3071", "structure_Å": "C1 0.00 0.00 4.21; H2 -0.57 -0.79 4.70; H3 -0.69 0.82 3.98; H4 0.75 0.37 4.92; C5 0.62 -0.49 2.92; N6 1.05 0.46 2.01; C7 1.73 1.69 2.50; H8 2.10 2.16 1.57; C9 0.85 2.75 3.17; H10 1.36 3.73 3.09; H11 0.68 2.56 4.24; H12 -0.12 2.84 2.66; C13 2.98 1.35 3.32; H14 2.73 0.90 4.29; H15 3.62 0.65 2.76; H16 3.55 2.26 3.51; N17 0.70 -1.75 2.60; H18 0.50 -1.92 1.03; C19 0.28 -2.83 3.50; H20 0.31 -2.46 4.55; C21 1.29 -3.98 3.42; H22 1.05 -4.74 4.18; H23 2.31 -3.61 3.59; H24 1.26 -4.47 2.44; C25 -1.14 -3.29 3.19; H26 -1.45 -4.09 3.89; H27 -1.20 -3.70 2.17; H28 -1.86 -2.47 3.27; Si(s) 1.06 0.24 0.21; Co(s) 0.01 -1.65 -0.59"}}, "notes": ["Whatever has over nine atoms other than H is in a wider cell than the rest. Each energy is taken against its own cell's clean slab.", "No barrier was sought between the gas and its adsorbed state."], "run_times": ["a search for a fragment's poses with the learned potential PET-MAD (172 atoms): 1,537 s on 16 vCPUs (AMD EPYC).", "a search for a step's saddles with the learned potential PET-MAD (172 atoms): 3,455 s on 16 vCPUs (Intel Xeon).", "rev-vdW-DF2 search for a saddle and its ends in our DFT code, with the learned potential PET-MAD choosing the steps, 2 runs (172 atoms): 1,126 to 1,596 s each on 16 vCPUs (AMD EPYC, Intel Xeon).", "rev-vdW-DF2 relaxation of a slab in our DFT code (144 atoms): 66 s on 16 vCPUs (AMD EPYC).", "rev-vdW-DF2 single point on a slab in our DFT code, with a search for lower electronic states, 3 runs (144 to 172 atoms): 41 to 843 s each on 16 vCPUs (AMD EPYC).", "r²SCAN+rVV10 single point on a slab in our DFT code, with a search for lower electronic states, 2 runs (144 to 172 atoms): 256 to 352 s each on 16 vCPUs (AMD EPYC).", "optB88-vdW single point on a slab in our DFT code, with a search for lower electronic states, 2 runs (144 to 172 atoms): 76 to 363 s each on 16 vCPUs (AMD EPYC, Intel Xeon).", "RPBE single point on a slab in our DFT code, with a search for lower electronic states, 2 runs (144 to 172 atoms): 65 to 87 s each on 16 vCPUs (AMD EPYC).", "searches for saddles and their ends with a learned potential, and not DFT (172 atoms): 19 s on one shared H100.", "rev-vdW-DF2 force constants of an adsorbate by finite differences in our DFT code, 5 runs (172 atoms): 789 to 2,728 s each on 16 vCPUs (AMD EPYC, Intel Xeon)."]}